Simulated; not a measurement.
{"series": "CH2CHCHCH2*, on the clean faces of conductors", "what_changes": "the face", "about": "These values are gathered from the members' own records, and the series may have further members that aren't given here. A pair of members is compared in the methods that have both. The methods disagree on it if two put it in opposite orders, each by more than any stated margin, and it's otherwise too close to tell if one is within that margin. Signs are counted likewise. A percentage is null where the mean size is within the margin. Agreement between methods doesn't show that they're right.", "quantities": [{"quantity": "the energy of CH2CHCHCH2(g) → CH2CHCHCH2*, in eV", "methods_and_checks": ["Plane-wave PAW DFT. rev-vdW-DF2 made the structures and vibrations, from starts that learned potentials proposed, and r²SCAN+rVV10, optB88-vdW and RPBE are single points on those structures. optB88-vdW is close kin to rev-vdW-DF2, so their agreement shows little, and RPBE has no dispersion, so it binds large fragments too weakly. A star marks what is adsorbed. Each fragment is alone in its cell on a clean face, where a film that grows is crowded and rough. Energies are electronic, with no zero-point energy unless they say so. Against 9 binding energies of H, O and small molecules on Ru, Rh and Ir, derived from measurements, the mean absolute error was 0.33 eV (29% of the mean size) in rev-vdW-DF2, 0.49 (43%) in r²SCAN+rVV10, 0.33 (29%) in optB88-vdW and 0.29 (25%) in RPBE. In rev-vdW-DF2, all of them were too strong. RPBE's error is mostly that of NH₃ and two alkanes, which it binds too weakly or not at all. In rev-vdW-DF2, 7 differences between them of over 0.2 eV (0.61 on average) were 25% off, and 100% had the right sign. So rev-vdW-DF2 missed our pass mark (0.2 eV and 25%, with differences under 50% off and 85% right in sign). Trends between faces are barely tested. No measured case had a halogen, a precursor or a large ligand, or was on Mo or a compound."], "members": [{"member": "C54-TiSi₂(111)", "rev-vdW-DF2": -1.22, "r²SCAN+rVV10": -1.35, "optB88-vdW": -1.21, "RPBE": -0.4}, {"member": "HfN(100)", "rev-vdW-DF2": -2.38, "r²SCAN+rVV10": -2.96, "optB88-vdW": -2.56, "RPBE": -1.45}, {"member": "Ir(100)", "rev-vdW-DF2": -3.05, "r²SCAN+rVV10": -3.48, "optB88-vdW": -2.94, "RPBE": -1.73}, {"member": "Ir(111)", "rev-vdW-DF2": -2.43, "r²SCAN+rVV10": -2.83, "optB88-vdW": -2.3, "RPBE": -1.03}, {"member": "Ir(211)", "rev-vdW-DF2": -3.38, "r²SCAN+rVV10": -3.8, "optB88-vdW": -3.26, "RPBE": -2.25}, {"member": "Mo(110)", "rev-vdW-DF2": -2.9, "r²SCAN+rVV10": -3.27, "optB88-vdW": -2.67, "RPBE": -1.49}, {"member": "Ni₂Al₃(10-11)", "rev-vdW-DF2": -2.57, "r²SCAN+rVV10": -2.79, "optB88-vdW": -2.6, "RPBE": -1.7}, {"member": "Rh(100)", "rev-vdW-DF2": -2.72, "r²SCAN+rVV10": -3.12, "optB88-vdW": -2.64, "RPBE": -1.38}, {"member": "Rh(111)", "rev-vdW-DF2": -2.32, "r²SCAN+rVV10": -2.73, "optB88-vdW": -2.23, "RPBE": -0.99}, {"member": "Rh(211)", "rev-vdW-DF2": -2.88, "r²SCAN+rVV10": -3.29, "optB88-vdW": -2.79, "RPBE": -1.74}, {"member": "Ru(0001)", "rev-vdW-DF2": -2.5, "r²SCAN+rVV10": -2.91, "optB88-vdW": -2.27, "RPBE": -1.01}, {"member": "Ru(10-11)", "rev-vdW-DF2": -2.75, "r²SCAN+rVV10": -3.19, "optB88-vdW": -2.52, "RPBE": -1.27}, {"member": "Ru(10-15)", "rev-vdW-DF2": -3.16, "r²SCAN+rVV10": -3.57, "optB88-vdW": -3.05, "RPBE": -2.03}, {"member": "TiN(100)", "rev-vdW-DF2": -1.1, "r²SCAN+rVV10": -1.55, "optB88-vdW": -1.24, "RPBE": -0.06}, {"member": "hexagonal MoSi₂(10-11)", "rev-vdW-DF2": -1.56, "r²SCAN+rVV10": -1.77, "optB88-vdW": -1.54, "RPBE": -0.59}, {"member": "tetragonal MoSi₂(112)", "rev-vdW-DF2": -2.27, "r²SCAN+rVV10": -2.48, "optB88-vdW": -2.27, "RPBE": -1.43}, {"member": "θ-CuAl₂(001)", "rev-vdW-DF2": -1.81, "r²SCAN+rVV10": -1.95, "optB88-vdW": -1.9, "RPBE": -0.89}], "agreement": {"margin": 0.05, "all methods but RPBE": {"on_each_member's_sign": {"agree": 17, "disagree": 0}, "on_each_pair's_order": {"agree": 119, "disagree": 6, "too_close_to_tell": 11}}, "all methods": {"on_each_member's_sign": {"agree": 17, "disagree": 0}, "on_each_pair's_order": {"agree": 109, "disagree": 14, "too_close_to_tell": 13}}, "r²SCAN+rVV10 against rev-vdW-DF2": {"on_each_member's_sign": {"agree": 17, "disagree": 0}, "on_each_pair's_order": {"agree": 127, "disagree": 3, "too_close_to_tell": 6}, "mean_difference": -0.355, "mean_absolute_difference_as_percent_of_the_mean_size": 14.7, "mean_absolute_difference_in_changes_between_members_as_percent_of_their_mean_size": 18.1}, "optB88-vdW against rev-vdW-DF2": {"on_each_member's_sign": {"agree": 17, "disagree": 0}, "on_each_pair's_order": {"agree": 121, "disagree": 2, "too_close_to_tell": 13}, "mean_difference": 0.0594, "mean_absolute_difference_as_percent_of_the_mean_size": 4.6, "mean_absolute_difference_in_changes_between_members_as_percent_of_their_mean_size": 18.8}, "RPBE against rev-vdW-DF2": {"on_each_member's_sign": {"agree": 17, "disagree": 0}, "on_each_pair's_order": {"agree": 114, "disagree": 9, "too_close_to_tell": 13}, "mean_difference": 1.15, "mean_absolute_difference_as_percent_of_the_mean_size": 47.7, "mean_absolute_difference_in_changes_between_members_as_percent_of_their_mean_size": 37.0}}}]}